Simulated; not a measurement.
{"formula": "Y4CoRh", "space_group": "C2/c", "property": "plasma frequency and Fermi velocity", "method": {"name": "r²SCAN", "program": "The DFT code and BoltzTraP2 26.3.1", "known_error": "In our tests on 28 metals, its plasma frequencies missed the measured ones by 13% in the median and were mostly too high, most of all in the magnets Fe and FeSn, at 1.7 and 2.6 times the measured."}, "notes": ["BoltzTraP2 interpolated the bands from 1611 irreducible k-points. The sums over the Fermi surface are at 300 K, without spin–orbit coupling. The plasma frequency is Drude's, unscreened. All electrons are taken to have one mean free path λ, which isn't calculated. Correlations that make electrons heavier are left out.", "These are the figures of the magnetic order that is given, and can change much with that order.", "The remaining notes are on the crystal's structure and ground state.", "r²SCAN puts the magnetic metals Cr, Fe and Co too low in energy beside many of their compounds, so one that has been made can seem unstable, most of all where that element is among its competing phases.", "r²SCAN can give a metal moments that are too large, or that the real one lacks, and can choose the wrong order."], "caution": "The crystal's structure or ground state is in some doubt; see the notes after the results.", "structure": {"cell": {"a": 8.943, "b": 12.911, "c": 6.29, "beta": 124.55}, "sites": [["Y", "8f", 0.129, 0.1752, 0.099], ["Y", "8f", 0.1996, 0.4376, 0.2622], ["Co", "4e", 0, 1.0003, 0.25], ["Rh", "4e", 0, 0.6383, 0.25]], "relaxed_in": "r²SCAN", "starting_structure": "a calculated one from the Alexandria database"}, "values": {"plasma_frequency_eV": 1.86, "rms_fermi_velocity_1e5_m_per_s": 2.43, "resistivity_times_mean_free_path_1e-16_ohm_m2": 38.6, "lowest_plasma_frequency_eV": 1.44, "highest_plasma_frequency_eV": 2.19, "resistivity_times_mean_free_path_along_best_axis_1e-16_ohm_m2": 29.7, "resistivity_times_mean_free_path_along_worst_axis_1e-16_ohm_m2": 58.4, "spin_polarisation_of_current_percent": -48}, "ground_state": {"method": "r²SCAN", "program": "dft", "energy_above_hull_meV_per_atom": 63, "magnetic_order": "ferrimagnetic", "kind_of_order_is_decided_in_this_method": false}, "notes_on_the_results": {"notes": ["The plasma frequency is 2.19 eV at 3° from the normal to the bc plane, 1.87 at 3° from c and 1.44 along b, with a root mean square of 1.86.", "The resistivity times λ is 29.7 × 10⁻¹⁶ Ω m² normal to the bc plane, 37.1 along c and 58.4 along b, with a harmonic mean of 38.6.", "The mean plasma frequency is 0.95 eV for the majority spin and 1.60 eV for the minority spin, which add in squares. In these sums the two spins have 0.26 and 0.30 states per eV and atom, with root-mean-square velocities of 1.82 and 2.85 × 10⁵ m/s. With one relaxation time, the current's spin polarisation is 48%, in favour of the minority spin.", "The remaining notes are on the crystal's structure and ground state.", "The magnetic order is undecided, since the lowest states are too close to rank with confidence."]}, "run_times": {"this_property": ["r²SCAN single point with band energies, 9 runs (12 atoms, 320 k-points, spin-polarised): from 59 s (bands at 77 k-points) to 1.8 min (bands at 537 k-points) on 16 vCPUs (AMD EPYC), summing to 13 min.", "BoltzTraP2, band interpolation and Boltzmann transport, 4 runs (12 atoms, 16 bands): from 7 s (77 irreducible k-points) to 16 s (1,611 irreducible k-points) on 4 vCPUs, summing to 40 s.", "Together these used 3.5 vCPU-hours."]}}